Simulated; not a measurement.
{"formula": "Ni3PdSi4", "space_group": "P2_1/m", "property": "dilute substitutional solute", "of": {"solute": "P"}, "method": {"name": "r²SCAN supercell, relaxed in a fixed cell and corrected for its strain", "program": "dft", "known_error": "In pure non-magnetic metals, plain r²SCAN missed 22 measured heats of solution by 0.13 eV on average and up to 0.5, 32 changes of volume by 0.6 Å³ and up to 3.8, with transition metals' the worst, and 18 bindings with a vacancy by 0.07 eV and up to 0.2, and all three heats at saturation were 0.3 to 0.7 eV too high; no compound was checked."}, "notes": ["One atom of P took the place of one of Si or Ni or Pd in a supercell of 96 atoms that repeats every 10.5 Å, and the atoms were relaxed in the fixed cell. Each of eight unlike sites was calculated.", "No site between the atoms was calculated. Each relaxation kept its starting symmetry, so a lower form with less would have been missed. Zero-point motion and the entropy of vibrations are left out.", "An element's sites are numbered in the order in which the structure lists them."], "structure": {"cell": {"a": 5.247, "b": 3.362, "c": 11.474, "beta": 90.28}, "sites": [["Ni", "2e", 0.0026, 0.25, 0.3509], ["Ni", "2e", 0.5063, 0.25, 0.4103], ["Ni", "2e", 0.5079, 0.25, 0.9006], ["Pd", "2e", 0.0063, 0.25, 0.8412], ["Si", "2e", 0.1786, 0.25, 0.5395], ["Si", "2e", 0.2023, 0.25, 0.0392], ["Si", "2e", 0.6615, 0.25, 0.2203], ["Si", "2e", 0.6766, 0.25, 0.6979]], "relaxed_in": "r²SCAN", "starting_structure": "an ordered model of a disordered alloy, made by putting other elements into a structure from the Materials Project or the Crystallography Open Database and relaxing it with the learned potential PET-OMat"}, "values": {"replaces": "Si", "site": ["Si", "2e", 0.1786, 0.25, 0.5395], "heat_of_solution_from_its_element_eV": 0.07, "chemical_potential_of_the_replaced_atom_for_that_heat_from_its_element_eV": -0.1, "heat_of_solution_at_saturation_eV": 0.37, "change_of_volume_Å3_per_solute_atom": -0.2}, "ground_state": {"method": "r²SCAN", "program": "dft", "energy_above_hull_meV_per_atom": 32, "magnetic_order": "none"}, "notes_on_the_results": {"notes": ["Its heat of solution on Si1 is 0.07 eV, counted from black P (space group Cmce; measured enthalpies usually start from red P or else from white P, which lies higher). That is for the growth of the host that favours the solute most, with a chemical potential, counted from the element at 0 K, of −0.10 eV for Si, in equilibrium with solid NiSi from the Materials Project and solid NiPdSi (structure by analogy). It would be 0.11 eV on Si3, 0.17 eV on Si2, 0.21 eV on Si4, 1.60 eV on Ni3, 2.01 eV on Pd, 2.14 eV on Ni1 and 2.31 eV on Ni2, in the growth that favours each. At saturation the heat on Si1 is 0.37 eV, with chemical potentials, counted from the elements at 0 K, of −0.31 eV for P and −0.10 eV for Si, in equilibrium with solid NiSi from the Materials Project, solid NiPdSi (structure by analogy) and solid NiSi₃P₄ from the Materials Project. That heat depends on how stable solid NiPdSi really is, for which only a predicted structure was used. The higher that is, the less dissolves. The host lies 32 meV per atom above its competing phases, which set the chemical potentials. Its own atoms' are on average that much higher, and one element's may be several times that, which would shift the heats.", "Relaxing moves the nearest atoms: 6 Ni by 0.04 Å inwards on average; 2 Si by 0.03 Å outwards on average. By the cell's stress and the host's bulk modulus, each atom of P would hardly change the crystal's volume, by −0.2 Å³. No moment was put on the solute."]}, "run_times": {"this_property": ["Choice of a supercell: 3 s on 16 vCPUs (AMD EPYC).", "r²SCAN single point, 19 runs: from 19 s (16 atoms, 720 k-points) to 7.5 min (96 atoms, 120 k-points) on 16 vCPUs (AMD EPYC), summing to 82 min.", "r²SCAN relaxation in a fixed cell, 16 runs (96 atoms, 3×3×3 k-mesh): from 2.4 min (4 steps) to 5.4 min (8 steps) on 16 vCPUs (AMD EPYC), summing to 52 min.", "Together these used 36 vCPU-hours.", "Its runs, timed or not, include those on the perfect crystal, but not any shared ones behind its elements' energies and its competing phases."]}}